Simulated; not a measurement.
{"formula": "Sr2FeO3Br", "space_group": "P4/nmm", "property": "electric field gradients and quadrupole couplings", "method": {"name": "r²SCAN+U+rVV10 (U = 2.5 eV on Fe)", "program": "dft", "known_error": "In our tests on 74 crystals, none a known magnet or with a U, 83 quadrupole couplings lay typically 10% from the measured ones, but small ones can be far off, and in four salts with nearly degenerate d orbitals Fe's Mössbauer splittings were mostly 1.6 to 3 times too large."}, "notes": ["The gradients are for atoms at rest. Vzz is the tensor's principal value of largest size. A coupling is the size of eQVzz/h, for the isotope's tabulated quadrupole moment Q (Stone, IAEA, INDC(NDS)-0833, 2021). A site's number counts its element's sites in the structure's order.", "The gradients are those of the magnetic state, whose order, uneven filling of the orbitals or slight distortion can give a site a gradient or an asymmetry that the structure's symmetry forbids. Where it makes a site's atoms differ, the largest is given. An NQR line leaves out the hyperfine field of that order, which would split it.", "The remaining notes are on the crystal's structure and ground state.", "In our tests on oxides, the gap in r²SCAN with a U missed measured ones by 0.5 eV on average, and was about as often too wide as too narrow.", "r²SCAN+U+rVV10 can choose the wrong magnetic order, or give one to a crystal that really has none."], "structure": {"origin_choice": 2, "cell": {"a": 3.929, "c": 15.15}, "sites": [["Sr", "2c", 0.25, 0.25, 0.0905], ["Sr", "2c", 0.25, 0.25, 0.3234], ["Fe", "2c", 0.25, 0.25, 0.8048], ["O", "2c", 0.25, 0.25, 0.9299], ["O", "4f", 0.75, 0.25, 0.2168], ["Br", "2c", 0.25, 0.25, 0.5848]], "relaxed_in": "r²SCAN+U+rVV10 (U = 2.5 eV on Fe)", "starting_structure": "a measured one from the Crystallography Open Database"}, "values": {"sites": {"Sr1": {"Vzz_1e21_V_per_m2": -5.78, "asymmetry": 0.0, "isotope": "87Sr", "quadrupole_coupling_size_MHz": 42.6, "highest_NQR_line_MHz": 7.11}, "Sr2": {"Vzz_1e21_V_per_m2": 0.67, "asymmetry": 0.0, "isotope": "87Sr", "quadrupole_coupling_size_MHz": 4.95, "highest_NQR_line_MHz": 0.825}, "Fe": {"Vzz_1e21_V_per_m2": 3.37, "asymmetry": 0.0}, "O1": {"Vzz_1e21_V_per_m2": 1.33, "asymmetry": 0.01, "isotope": "17O", "quadrupole_coupling_size_MHz": 0.822, "highest_NQR_line_MHz": 0.247}, "O2": {"Vzz_1e21_V_per_m2": 5.35, "asymmetry": 0.7, "isotope": "17O", "quadrupole_coupling_size_MHz": 3.31, "highest_NQR_line_MHz": 0.921}, "Br": {"Vzz_1e21_V_per_m2": 1.48, "asymmetry": 0.0, "Vzz_axis": "along c (towards a neighbouring Fe)", "isotope": "79Br", "quadrupole_coupling_size_MHz": 11.1, "highest_NQR_line_MHz": 5.54}}}, "ground_state": {"method": "r²SCAN+U+rVV10", "program": "dft", "energy_above_hull_meV_per_atom": 0, "magnetic_order": "antiferromagnetic"}, "notes_on_the_results": {"notes": ["By Löwdin's projections, Br's p orbital along the axis of Vzz holds 1.80 electrons, and the two across it 1.79 each on average. These counts move charge from anions to cations, so they compare only between sites with like neighbours, and to about 0.03 electron. In our tests an imbalance of under 0.2 electron followed the gradient poorly."]}, "run_times": {"this_property": ["r²SCAN+U+rVV10 single point with electric field gradients (28 atoms, 100 k-points, spin-polarised): 29 s on 16 vCPUs (AMD EPYC).", "r²SCAN+U+rVV10 single point (28 atoms, 100 k-points, spin-polarised): 43 s on 16 vCPUs (AMD EPYC).", "Together these used 19 vCPU-minutes."]}}